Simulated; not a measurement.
{"formula": "CsCl", "space_group": "Pm-3m", "property": "sound speeds, the Debye temperature, and rough estimates of the thermal conductivity", "method": {"name": "Christoffel's equation for sound, starting from the crystal as relaxed in PBE+D3", "program": "dft", "run_in": "PBE+D3", "by_quantity": ["Debye temperature, longitudinal speed of sound, transverse speed of sound: PBE+D3, from the elastic constants"], "in_general": "The elastic constants, from strained cells in the ground state's own method, give the speeds and the Debye temperature. Cahill's model gives the conductivity of a glass, and Slack's formula a rough one for the crystal, with no scattering calculated and the anharmonicity guessed from Poisson's ratio. In our test on 51 measured crystals, with r²SCAN's elastic constants, Slack's was typically off by a factor of 2.6, either way. The ground state's own program gives the stresses. Our own scripts fit the elastic constants to them, and apply the published formulas."}, "structure": {"cell": {"a": 4.132}, "sites": [["Cs", "1a", 0, 0, 0], ["Cl", "1b", 0.5, 0.5, 0.5]], "relaxed_in": "PBE+D3", "starting_structure": "a measured one from the Crystallography Open Database"}, "values": {"longitudinal_sound_speed_of_a_polycrystal_in_km/s": 2.75, "shear_sound_speed_of_a_polycrystal_in_km/s": 1.57, "Debye_mean_of_the_sound_speeds_in_km/s": 1.73, "highest_sound_speed_in_any_direction_in_km/s": 2.99, "lowest_sound_speed_in_any_direction_in_km/s": 1.4, "acoustic_impedance_of_a_polycrystal_in_MRayl": 10.9, "Debye_temperature_from_the_elastic_constants_in_K": 157, "least_lattice_thermal_conductivity_at_300_K_by_Cahill's_model_in_W/(m_K)": 0.3, "lattice_thermal_conductivity_at_300_K_by_Slack's_formula_in_W/(m_K)": 3.0}, "notes_on_the_results": {"notes": ["Sound, from the elastic constants by the DFT code's PBE+D3: in a polycrystal 2.75 km/s lengthwise and 1.57 in shear, from a bulk modulus of 17.0 GPa, a shear modulus of 9.8 GPa and a density of 3.96 g/cm³. Its acoustic impedance is 10.9 MRayl.", "The three waves' speeds in km/s are 2.99, 1.40 and 1.40 along a. Over all directions they range from 1.40 to 2.99.", "Debye temperature: 157 K, from a mean speed of 1.73 km/s, which is over the single crystal's directions and weights the slowest waves most.", "Cahill's model gives 0.30 W/(m K) at 300 K for the conductivity that its lattice would have as a glass, which is roughly the least that it could have.", "Slack's formula gives 3 W/(m K) at 300 K, for 2 atoms in the primitive cell and a Grüneisen parameter of 1.54, which is only guessed from Poisson's ratio, 0.26. No scattering of phonons was calculated."]}, "run_times": {"this_calculation": ["PBE+D3 relaxation in a fixed cell for the elastic constants, 2 runs (2 atoms, 256 k-points, 1 step): 1 s each on 4 vCPUs (Intel Xeon)."]}}